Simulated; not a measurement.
{"series": "a molecule that passivates one dangling bond and frees an H atom (at H164, a dangling bond on Si, backed by two C and one N) in a stack of nitrided SiO₂ on 4H-SiC(11-20), by the molecule", "what_changes": "the molecule", "about": "These values are gathered from the members' own records, and the series may have further members that aren't given here. A pair of members is compared in the methods that have both. The methods disagree on it if two put it in opposite orders, each by more than any stated margin, and it's otherwise too close to tell if one is within that margin. Signs are counted likewise. A percentage is null where the mean size is within the margin. Agreement between methods doesn't show that they're right.", "quantities": [{"quantity": "the barrier from the start, in eV", "methods_and_checks": ["Plane-wave PAW DFT, with waves that fade out about a cutoff of 510 eV and end at 561, the one k-point (¼, ¼, ¼) and 0.01 eV of Gaussian smearing. A learned potential proposed each route, and r²SCAN and HSE06 each relaxed its ends and its elastic band, unless a member's note says otherwise. The other hybrids are single points on HSE06's path, and the other functionals on r²SCAN's. Each member has its own lowest route, so the partner atoms can differ, as well as what the series changes. A route has a start and an end. Each is this route's own local minimum, with the reactants or the products side by side, and their lowest form can lie well under it. A site alone was relaxed once from the clean stack's structure, with no search for lower forms. Against 10 measured activation energies of H₂'s reaction with dangling bonds and of the H's loss, with zero-point terms, HSE06 was 0.35 eV off on average (16% of their size). That missed our marks, but beat predicting no change between like cases. The others' mean misses were: HISS 0.36 eV (17%), r²SCAN 0.39 eV (18%). At the Si and Ge of a channel, its barriers counted from H₂ in the gas were on average 0.33 eV too low (21%), and its energies to free an H atom 0.48 eV too high (18%). Some of the measured barriers count from H₂ dissolved in the oxide, which could move that first error by 0.1 eV (6%) either way. Those are all in Si, SiGe, SiC or SiO₂, and no other material's, passivant's or step's energy was checked."], "members": [{"member": "HF", "HSE06": 0.78, "HISS": 0.88, "LC-ωPBE": 0.76, "r²SCAN": 0.73, "r²SCAN+rVV10": 0.73, "RPBE": 0.6}, {"member": "H₂", "note": "In HSE06 and r²SCAN the end reacted as it relaxed, so it was relaxed again with H252–H253 held apart, at about a learned potential's distance. It is no minimum, and energies that count from it depend on that distance. In HSE06 and r²SCAN the program warned that the band's barrier is doubtful. In HSE06 and r²SCAN no point of the path is higher than its end, which stands for the top.", "HSE06": 0.49, "HISS": 0.43, "LC-ωPBE": 0.4, "r²SCAN": 0.47, "r²SCAN+rVV10": 0.46, "RPBE": 0.62}, {"member": "H₂O", "note": "In HSE06 and r²SCAN the step between the relaxed ends differs from its name, as Si1–O252 is bonded at both ends. In HSE06 and r²SCAN the program warned that an end may lie above its minimum, which would make the barrier from it too low. In HSE06 the path dips at least 0.06 eV under its start on that side of the top, so the barrier from that dip is higher. In r²SCAN another route's start, with the reactants placed otherwise, lies 0.09 eV under this one's, so the barrier from there is that much higher.", "HSE06": 0.92, "HISS": 1.01, "LC-ωPBE": 0.99, "r²SCAN": 0.84, "r²SCAN+rVV10": 0.83, "RPBE": 0.8}, {"member": "NH₃", "note": "In HSE06 and r²SCAN the step between the relaxed ends differs from its name, as Si1–N252 is bonded at both ends. In HSE06 the program warned that an end may lie above its minimum, which would make the barrier from it too low.", "HSE06": 1.78, "HISS": 1.82, "LC-ωPBE": 1.67, "r²SCAN": 1.71, "r²SCAN+rVV10": 1.7, "RPBE": 1.73}], "agreement": {"margin": 0.05, "all methods": {"on_each_member's_sign": {"agree": 4, "disagree": 0}, "on_each_pair's_order": {"agree": 5, "disagree": 0, "too_close_to_tell": 1}}, "HISS against HSE06": {"on_each_member's_sign": {"agree": 4, "disagree": 0}, "on_each_pair's_order": {"agree": 6, "disagree": 0}, "mean_difference": 0.0425, "mean_absolute_difference_as_percent_of_the_mean_size": 7.3, "mean_absolute_difference_in_changes_between_members_as_percent_of_their_mean_size": 13.2}, "LC-ωPBE against HSE06": {"on_each_member's_sign": {"agree": 4, "disagree": 0}, "on_each_pair's_order": {"agree": 6, "disagree": 0}, "mean_difference": -0.0375, "mean_absolute_difference_as_percent_of_the_mean_size": 7.3, "mean_absolute_difference_in_changes_between_members_as_percent_of_their_mean_size": 15.2}, "r²SCAN against HSE06": {"on_each_member's_sign": {"agree": 4, "disagree": 0}, "on_each_pair's_order": {"agree": 6, "disagree": 0}, "mean_difference": -0.055, "mean_absolute_difference_as_percent_of_the_mean_size": 5.5, "mean_absolute_difference_in_changes_between_members_as_percent_of_their_mean_size": 5.0}, "r²SCAN+rVV10 against HSE06": {"on_each_member's_sign": {"agree": 4, "disagree": 0}, "on_each_pair's_order": {"agree": 6, "disagree": 0}, "mean_difference": -0.0625, "mean_absolute_difference_as_percent_of_the_mean_size": 6.3, "mean_absolute_difference_in_changes_between_members_as_percent_of_their_mean_size": 5.2}, "RPBE against HSE06": {"on_each_member's_sign": {"agree": 4, "disagree": 0}, "on_each_pair's_order": {"agree": 5, "disagree": 0, "too_close_to_tell": 1}, "mean_difference": -0.055, "mean_absolute_difference_as_percent_of_the_mean_size": 12.1, "mean_absolute_difference_in_changes_between_members_as_percent_of_their_mean_size": 24.9}}}, {"quantity": "the reverse barrier, in eV", "methods_and_checks": ["Plane-wave PAW DFT, with waves that fade out about a cutoff of 510 eV and end at 561, the one k-point (¼, ¼, ¼) and 0.01 eV of Gaussian smearing. A learned potential proposed each route, and r²SCAN and HSE06 each relaxed its ends and its elastic band, unless a member's note says otherwise. The other hybrids are single points on HSE06's path, and the other functionals on r²SCAN's. Each member has its own lowest route, so the partner atoms can differ, as well as what the series changes. A route has a start and an end. Each is this route's own local minimum, with the reactants or the products side by side, and their lowest form can lie well under it. A site alone was relaxed once from the clean stack's structure, with no search for lower forms. Against 10 measured activation energies of H₂'s reaction with dangling bonds and of the H's loss, with zero-point terms, HSE06 was 0.35 eV off on average (16% of their size). That missed our marks, but beat predicting no change between like cases. The others' mean misses were: HISS 0.36 eV (17%), r²SCAN 0.39 eV (18%). At the Si and Ge of a channel, its barriers counted from H₂ in the gas were on average 0.33 eV too low (21%), and its energies to free an H atom 0.48 eV too high (18%). Some of the measured barriers count from H₂ dissolved in the oxide, which could move that first error by 0.1 eV (6%) either way. Those are all in Si, SiGe, SiC or SiO₂, and no other material's, passivant's or step's energy was checked."], "members": [{"member": "HF", "HSE06": 1.66, "HISS": 1.86, "LC-ωPBE": 1.77, "r²SCAN": 1.64, "r²SCAN+rVV10": 1.64, "RPBE": 1.43}, {"member": "H₂", "note": "In HSE06 and r²SCAN the end reacted as it relaxed, so it was relaxed again with H252–H253 held apart, at about a learned potential's distance. It is no minimum, and energies that count from it depend on that distance. In HSE06 and r²SCAN the program warned that the band's barrier is doubtful. In HSE06 and r²SCAN no point of the path is higher than its end, which stands for the top.", "HSE06": 0.0, "HISS": 0.0, "LC-ωPBE": 0.0, "r²SCAN": 0.0, "r²SCAN+rVV10": 0.0, "RPBE": 0.0}, {"member": "H₂O", "note": "In HSE06 and r²SCAN the step between the relaxed ends differs from its name, as Si1–O252 is bonded at both ends. In HSE06 and r²SCAN the program warned that an end may lie above its minimum, which would make the barrier from it too low. In HSE06 the path dips at least 0.06 eV under its start on that side of the top, so the barrier from that dip is higher. In r²SCAN another route's start, with the reactants placed otherwise, lies 0.09 eV under this one's, so the barrier from there is that much higher.", "HSE06": 0.71, "HISS": 0.96, "LC-ωPBE": 1.01, "r²SCAN": 0.79, "r²SCAN+rVV10": 0.79, "RPBE": 0.48}, {"member": "NH₃", "note": "In HSE06 and r²SCAN the step between the relaxed ends differs from its name, as Si1–N252 is bonded at both ends. In HSE06 the program warned that an end may lie above its minimum, which would make the barrier from it too low.", "HSE06": 0.54, "HISS": 0.76, "LC-ωPBE": 0.71, "r²SCAN": 0.56, "r²SCAN+rVV10": 0.57, "RPBE": 0.33}], "agreement": {"margin": 0.05, "all methods": {"on_each_member's_sign": {"agree": 3, "disagree": 0, "too_close_to_tell": 1}, "on_each_pair's_order": {"agree": 6, "disagree": 0}}, "HISS against HSE06": {"on_each_member's_sign": {"agree": 3, "disagree": 0, "too_close_to_tell": 1}, "on_each_pair's_order": {"agree": 6, "disagree": 0}, "mean_difference": 0.168, "mean_absolute_difference_as_percent_of_the_mean_size": 23.0, "mean_absolute_difference_in_changes_between_members_as_percent_of_their_mean_size": 15.0}, "LC-ωPBE against HSE06": {"on_each_member's_sign": {"agree": 3, "disagree": 0, "too_close_to_tell": 1}, "on_each_pair's_order": {"agree": 6, "disagree": 0}, "mean_difference": 0.145, "mean_absolute_difference_as_percent_of_the_mean_size": 19.9, "mean_absolute_difference_in_changes_between_members_as_percent_of_their_mean_size": 18.6}, "r²SCAN against HSE06": {"on_each_member's_sign": {"agree": 3, "disagree": 0, "too_close_to_tell": 1}, "on_each_pair's_order": {"agree": 6, "disagree": 0}, "mean_difference": 0.02, "mean_absolute_difference_as_percent_of_the_mean_size": 4.1, "mean_absolute_difference_in_changes_between_members_as_percent_of_their_mean_size": 6.2}, "r²SCAN+rVV10 against HSE06": {"on_each_member's_sign": {"agree": 3, "disagree": 0, "too_close_to_tell": 1}, "on_each_pair's_order": {"agree": 6, "disagree": 0}, "mean_difference": 0.0225, "mean_absolute_difference_as_percent_of_the_mean_size": 4.5, "mean_absolute_difference_in_changes_between_members_as_percent_of_their_mean_size": 6.4}, "RPBE against HSE06": {"on_each_member's_sign": {"agree": 3, "disagree": 0, "too_close_to_tell": 1}, "on_each_pair's_order": {"agree": 6, "disagree": 0}, "mean_difference": -0.167, "mean_absolute_difference_as_percent_of_the_mean_size": 23.0, "mean_absolute_difference_in_changes_between_members_as_percent_of_their_mean_size": 13.8}}}, {"quantity": "the reaction energy, in eV", "methods_and_checks": ["Plane-wave PAW DFT, with waves that fade out about a cutoff of 510 eV and end at 561, the one k-point (¼, ¼, ¼) and 0.01 eV of Gaussian smearing. A learned potential proposed each route, and r²SCAN and HSE06 each relaxed its ends and its elastic band, unless a member's note says otherwise. The other hybrids are single points on HSE06's path, and the other functionals on r²SCAN's. Each member has its own lowest route, so the partner atoms can differ, as well as what the series changes. A route has a start and an end. Each is this route's own local minimum, with the reactants or the products side by side, and their lowest form can lie well under it. A site alone was relaxed once from the clean stack's structure, with no search for lower forms. Against 10 measured activation energies of H₂'s reaction with dangling bonds and of the H's loss, with zero-point terms, HSE06 was 0.35 eV off on average (16% of their size). That missed our marks, but beat predicting no change between like cases. The others' mean misses were: HISS 0.36 eV (17%), r²SCAN 0.39 eV (18%). At the Si and Ge of a channel, its barriers counted from H₂ in the gas were on average 0.33 eV too low (21%), and its energies to free an H atom 0.48 eV too high (18%). Some of the measured barriers count from H₂ dissolved in the oxide, which could move that first error by 0.1 eV (6%) either way. Those are all in Si, SiGe, SiC or SiO₂, and no other material's, passivant's or step's energy was checked."], "members": [{"member": "HF", "HSE06": -0.88, "HISS": -0.98, "LC-ωPBE": -1.01, "r²SCAN": -0.91, "r²SCAN+rVV10": -0.92, "RPBE": -0.83}, {"member": "H₂", "note": "In HSE06 and r²SCAN the end reacted as it relaxed, so it was relaxed again with H252–H253 held apart, at about a learned potential's distance. It is no minimum, and energies that count from it depend on that distance. In HSE06 and r²SCAN the program warned that the band's barrier is doubtful. In HSE06 and r²SCAN no point of the path is higher than its end, which stands for the top.", "HSE06": 0.49, "HISS": 0.43, "LC-ωPBE": 0.4, "r²SCAN": 0.47, "r²SCAN+rVV10": 0.46, "RPBE": 0.62}, {"member": "H₂O", "note": "In HSE06 and r²SCAN the step between the relaxed ends differs from its name, as Si1–O252 is bonded at both ends. In HSE06 and r²SCAN the program warned that an end may lie above its minimum, which would make the barrier from it too low. In HSE06 the path dips at least 0.06 eV under its start on that side of the top, so the barrier from that dip is higher. In r²SCAN another route's start, with the reactants placed otherwise, lies 0.09 eV under this one's, so the barrier from there is that much higher.", "HSE06": 0.21, "HISS": 0.05, "LC-ωPBE": -0.03, "r²SCAN": 0.06, "r²SCAN+rVV10": 0.04, "RPBE": 0.33}, {"member": "NH₃", "note": "In HSE06 and r²SCAN the step between the relaxed ends differs from its name, as Si1–N252 is bonded at both ends. In HSE06 the program warned that an end may lie above its minimum, which would make the barrier from it too low.", "HSE06": 1.24, "HISS": 1.06, "LC-ωPBE": 0.96, "r²SCAN": 1.15, "r²SCAN+rVV10": 1.14, "RPBE": 1.4}], "agreement": {"margin": 0.05, "all methods": {"on_each_member's_sign": {"agree": 3, "disagree": 0, "too_close_to_tell": 1}, "on_each_pair's_order": {"agree": 6, "disagree": 0}}, "HISS against HSE06": {"on_each_member's_sign": {"agree": 3, "disagree": 0, "too_close_to_tell": 1}, "on_each_pair's_order": {"agree": 6, "disagree": 0}, "mean_difference": -0.125, "mean_absolute_difference_as_percent_of_the_mean_size": 17.7, "mean_absolute_difference_in_changes_between_members_as_percent_of_their_mean_size": 6.3}, "LC-ωPBE against HSE06": {"on_each_member's_sign": {"agree": 3, "disagree": 0, "too_close_to_tell": 1}, "on_each_pair's_order": {"agree": 6, "disagree": 0}, "mean_difference": -0.185, "mean_absolute_difference_as_percent_of_the_mean_size": 26.2, "mean_absolute_difference_in_changes_between_members_as_percent_of_their_mean_size": 10.2}, "r²SCAN against HSE06": {"on_each_member's_sign": {"agree": 4, "disagree": 0}, "on_each_pair's_order": {"agree": 6, "disagree": 0}, "mean_difference": -0.0725, "mean_absolute_difference_as_percent_of_the_mean_size": 10.3, "mean_absolute_difference_in_changes_between_members_as_percent_of_their_mean_size": 6.8}, "r²SCAN+rVV10 against HSE06": {"on_each_member's_sign": {"agree": 3, "disagree": 0, "too_close_to_tell": 1}, "on_each_pair's_order": {"agree": 6, "disagree": 0}, "mean_difference": -0.085, "mean_absolute_difference_as_percent_of_the_mean_size": 12.1, "mean_absolute_difference_in_changes_between_members_as_percent_of_their_mean_size": 7.2}, "RPBE against HSE06": {"on_each_member's_sign": {"agree": 4, "disagree": 0}, "on_each_pair's_order": {"agree": 6, "disagree": 0}, "mean_difference": 0.115, "mean_absolute_difference_as_percent_of_the_mean_size": 16.3, "mean_absolute_difference_in_changes_between_members_as_percent_of_their_mean_size": 5.1}}}, {"quantity": "the top's height over the separated reactants, with the site neutral, any molecule in the gas and any carrier at the band edge of 4H-SiC, in eV", "methods_and_checks": ["Plane-wave PAW DFT, with waves that fade out about a cutoff of 510 eV and end at 561, the one k-point (¼, ¼, ¼) and 0.01 eV of Gaussian smearing. A learned potential proposed each route, and r²SCAN and HSE06 each relaxed its ends and its elastic band, unless a member's note says otherwise. The other hybrids are single points on HSE06's path, and the other functionals on r²SCAN's. Each member has its own lowest route, so the partner atoms can differ, as well as what the series changes. A route has a start and an end. Each is this route's own local minimum, with the reactants or the products side by side, and their lowest form can lie well under it. A site alone was relaxed once from the clean stack's structure, with no search for lower forms. Against 10 measured activation energies of H₂'s reaction with dangling bonds and of the H's loss, with zero-point terms, HSE06 was 0.35 eV off on average (16% of their size). That missed our marks, but beat predicting no change between like cases. The others' mean misses were: HISS 0.36 eV (17%), r²SCAN 0.39 eV (18%). At the Si and Ge of a channel, its barriers counted from H₂ in the gas were on average 0.33 eV too low (21%), and its energies to free an H atom 0.48 eV too high (18%). Some of the measured barriers count from H₂ dissolved in the oxide, which could move that first error by 0.1 eV (6%) either way. Those are all in Si, SiGe, SiC or SiO₂, and no other material's, passivant's or step's energy was checked."], "members": [{"member": "HF", "HSE06": 1.26, "HISS": 1.3, "LC-ωPBE": 1.24, "r²SCAN": 0.97, "r²SCAN+rVV10": 0.8, "RPBE": 1.52}, {"member": "H₂", "note": "In HSE06 and r²SCAN the end reacted as it relaxed, so it was relaxed again with H252–H253 held apart, at about a learned potential's distance. It is no minimum, and energies that count from it depend on that distance. In HSE06 and r²SCAN the program warned that the band's barrier is doubtful. In HSE06 and r²SCAN no point of the path is higher than its end, which stands for the top.", "HSE06": 0.93, "HISS": 0.84, "LC-ωPBE": 0.87, "r²SCAN": 0.85, "r²SCAN+rVV10": 0.74, "RPBE": 1.34}, {"member": "H₂O", "note": "In HSE06 and r²SCAN the step between the relaxed ends differs from its name, as Si1–O252 is bonded at both ends. In HSE06 and r²SCAN the program warned that an end may lie above its minimum, which would make the barrier from it too low. In HSE06 the path dips at least 0.06 eV under its start on that side of the top, so the barrier from that dip is higher. In r²SCAN another route's start, with the reactants placed otherwise, lies 0.09 eV under this one's, so the barrier from there is that much higher.", "HSE06": 0.89, "HISS": 0.99, "LC-ωPBE": 1.08, "r²SCAN": 0.64, "r²SCAN+rVV10": 0.42, "RPBE": 1.26}, {"member": "NH₃", "note": "In HSE06 and r²SCAN the step between the relaxed ends differs from its name, as Si1–N252 is bonded at both ends. In HSE06 the program warned that an end may lie above its minimum, which would make the barrier from it too low.", "HSE06": 1.36, "HISS": 1.39, "LC-ωPBE": 1.35, "r²SCAN": 1.11, "r²SCAN+rVV10": 0.83, "RPBE": 1.88}], "agreement": {"margin": 0.05, "all methods": {"on_each_member's_sign": {"agree": 4, "disagree": 0}, "on_each_pair's_order": {"agree": 4, "disagree": 1, "too_close_to_tell": 1}}, "HISS against HSE06": {"on_each_member's_sign": {"agree": 4, "disagree": 0}, "on_each_pair's_order": {"agree": 5, "disagree": 0, "too_close_to_tell": 1}, "mean_difference": 0.02, "mean_absolute_difference_as_percent_of_the_mean_size": 5.9, "mean_absolute_difference_in_changes_between_members_as_percent_of_their_mean_size": 33.3}, "LC-ωPBE against HSE06": {"on_each_member's_sign": {"agree": 4, "disagree": 0}, "on_each_pair's_order": {"agree": 5, "disagree": 0, "too_close_to_tell": 1}, "mean_difference": 0.025, "mean_absolute_difference_as_percent_of_the_mean_size": 6.3, "mean_absolute_difference_in_changes_between_members_as_percent_of_their_mean_size": 43.7}, "r²SCAN against HSE06": {"on_each_member's_sign": {"agree": 4, "disagree": 0}, "on_each_pair's_order": {"agree": 5, "disagree": 0, "too_close_to_tell": 1}, "mean_difference": -0.218, "mean_absolute_difference_as_percent_of_the_mean_size": 19.6, "mean_absolute_difference_in_changes_between_members_as_percent_of_their_mean_size": 36.2}, "r²SCAN+rVV10 against HSE06": {"on_each_member's_sign": {"agree": 4, "disagree": 0}, "on_each_pair's_order": {"agree": 4, "disagree": 0, "too_close_to_tell": 2}, "mean_difference": -0.413, "mean_absolute_difference_as_percent_of_the_mean_size": 37.2, "mean_absolute_difference_in_changes_between_members_as_percent_of_their_mean_size": 59.2}, "RPBE against HSE06": {"on_each_member's_sign": {"agree": 4, "disagree": 0}, "on_each_pair's_order": {"agree": 5, "disagree": 0, "too_close_to_tell": 1}, "mean_difference": 0.39, "mean_absolute_difference_as_percent_of_the_mean_size": 35.1, "mean_absolute_difference_in_changes_between_members_as_percent_of_their_mean_size": 47.1}}}, {"quantity": "the reaction energy between the separated reactants and products, in eV", "methods_and_checks": ["Plane-wave PAW DFT, with waves that fade out about a cutoff of 510 eV and end at 561, the one k-point (¼, ¼, ¼) and 0.01 eV of Gaussian smearing. A learned potential proposed each route, and r²SCAN and HSE06 each relaxed its ends and its elastic band, unless a member's note says otherwise. The other hybrids are single points on HSE06's path, and the other functionals on r²SCAN's. Each member has its own lowest route, so the partner atoms can differ, as well as what the series changes. A route has a start and an end. Each is this route's own local minimum, with the reactants or the products side by side, and their lowest form can lie well under it. A site alone was relaxed once from the clean stack's structure, with no search for lower forms. Against 10 measured activation energies of H₂'s reaction with dangling bonds and of the H's loss, with zero-point terms, HSE06 was 0.35 eV off on average (16% of their size). That missed our marks, but beat predicting no change between like cases. The others' mean misses were: HISS 0.36 eV (17%), r²SCAN 0.39 eV (18%). At the Si and Ge of a channel, its barriers counted from H₂ in the gas were on average 0.33 eV too low (21%), and its energies to free an H atom 0.48 eV too high (18%). Some of the measured barriers count from H₂ dissolved in the oxide, which could move that first error by 0.1 eV (6%) either way. Those are all in Si, SiGe, SiC or SiO₂, and no other material's, passivant's or step's energy was checked."], "members": [{"member": "HF", "HSE06": -0.52, "HISS": -0.67, "LC-ωPBE": -0.66, "r²SCAN": -0.65, "r²SCAN+rVV10": -0.74, "RPBE": -0.17}, {"member": "H₂", "note": "In HSE06 and r²SCAN the end reacted as it relaxed, so it was relaxed again with H252–H253 held apart, at about a learned potential's distance. It is no minimum, and energies that count from it depend on that distance. In HSE06 and r²SCAN the program warned that the band's barrier is doubtful. In HSE06 and r²SCAN no point of the path is higher than its end, which stands for the top.", "HSE06": 0.62, "HISS": 0.54, "LC-ωPBE": 0.53, "r²SCAN": 0.73, "r²SCAN+rVV10": 0.7, "RPBE": 0.87}], "agreement": {"margin": 0.05, "all methods": {"on_each_member's_sign": {"agree": 2, "disagree": 0}, "on_each_pair's_order": {"agree": 1, "disagree": 0}}, "HISS against HSE06": {"on_each_member's_sign": {"agree": 2, "disagree": 0}, "on_each_pair's_order": {"agree": 1, "disagree": 0}, "mean_difference": -0.115, "mean_absolute_difference_as_percent_of_the_mean_size": 20.2, "mean_absolute_difference_in_changes_between_members_as_percent_of_their_mean_size": 6.1}, "LC-ωPBE against HSE06": {"on_each_member's_sign": {"agree": 2, "disagree": 0}, "on_each_pair's_order": {"agree": 1, "disagree": 0}, "mean_difference": -0.115, "mean_absolute_difference_as_percent_of_the_mean_size": 20.2, "mean_absolute_difference_in_changes_between_members_as_percent_of_their_mean_size": 4.4}, "r²SCAN against HSE06": {"on_each_member's_sign": {"agree": 2, "disagree": 0}, "on_each_pair's_order": {"agree": 1, "disagree": 0}, "mean_difference": -0.01, "mean_absolute_difference_as_percent_of_the_mean_size": 21.1, "mean_absolute_difference_in_changes_between_members_as_percent_of_their_mean_size": 21.1}, "r²SCAN+rVV10 against HSE06": {"on_each_member's_sign": {"agree": 2, "disagree": 0}, "on_each_pair's_order": {"agree": 1, "disagree": 0}, "mean_difference": -0.07, "mean_absolute_difference_as_percent_of_the_mean_size": 26.3, "mean_absolute_difference_in_changes_between_members_as_percent_of_their_mean_size": 26.3}, "RPBE against HSE06": {"on_each_member's_sign": {"agree": 2, "disagree": 0}, "on_each_pair's_order": {"agree": 1, "disagree": 0}, "mean_difference": 0.3, "mean_absolute_difference_as_percent_of_the_mean_size": 52.6, "mean_absolute_difference_in_changes_between_members_as_percent_of_their_mean_size": 8.8}}}]}